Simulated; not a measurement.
{"formula": "C7H5O2I", "space_group": "P2_1", "property": "Bader charges", "method": {"name": "r²SCAN+rVV10, with Bader's analysis of the density", "program": "our DFT code", "known_error": "In our tests on over 100 crystals, our DFT code's and VASP's mean charges of an element differed by 0.01 e in the median, and by about 0.3 e at most, in perchlorates, where our DFT code's match a calculation with all the electrons."}, "notes": ["Sites are numbered by element in the order of the structure's list, and are given only where an element's atoms differ by 0.05 e or more.", "A Bader charge is not an oxidation state: in a salt it's usually smaller, and in an alloy it also counts how the atoms share the space.", "Our own script averages the atoms' charges, and gives any maximum of the density on a bond between two like atoms of a non-metal or metalloid to those atoms.", "The values leave out spin–orbit coupling.", "The remaining notes are on the crystal's structure and ground state.", "In a crystal of molecules, the gap in r²SCAN+rVV10 was typically 35 to 45% narrower than by G₀W₀ in our tests."], "structure": {"cell": {"a": 4.033, "b": 5.848, "c": 14.682, "beta": 91.42}, "sites": [["C", "2a", 0.0291, 0.0054, 0.1693], ["C", "2a", 0.0427, 1, 0.2636], ["C", "2a", 0.076, 0.3404, 0.6745], ["C", "2a", 0.1289, 0.3423, 0.8939], ["C", "2a", 0.2466, 0.1416, 0.6933], ["C", "2a", 0.3002, 0.1433, 0.8641], ["C", "2a", 0.3481, 0.0553, 0.7787], ["H", "2a", 0.0255, 0.3819, 0.6034], ["H", "2a", 0.1339, 0.1969, 0.0645], ["H", "2a", 0.1717, 0.1448, 0.2944], ["H", "2a", 0.4062, 0.0439, 0.9202], ["H", "2a", 0.4873, 0.897, 0.7788], ["O", "2a", 0.106, 0.3875, 0.977], ["O", "2a", 0.1789, 0.1807, 0.1316], ["I", "2a", 0.3869, 0.9417, 0.5804]], "relaxed_in": "r²SCAN+rVV10", "starting_structure": "a measured one from the Crystallography Open Database"}, "values": {"mean_charges_e": {"C": 0.19, "H": 0.21, "O": -1.21, "I": 0.09}, "charges_of_unlike_sites_e": {"C1": 0.62, "C2": 0.0, "C3": 0.02, "C4": 0.93, "C5": -0.26, "C6": -0.03, "C7": 0.01, "H1": 0.07, "H2": 0.67, "H3": 0.07, "H4": 0.11, "H5": 0.1}, "mean_basin_volumes_Å3": {"C": 10.2, "H": 5.1, "O": 16.7, "I": 42.7}}, "ground_state": {"method": "r²SCAN+rVV10", "program": "our DFT code", "energy_above_hull_meV_per_atom": 301, "magnetic_order": "none"}, "run_times": {"this_property": ["Our DFT code, r²SCAN+rVV10 single point with Bader charges (30 atoms, 112 k-points): 17 s on 16 vCPUs (AMD EPYC)."]}}